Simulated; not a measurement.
{"formula": "Ca3Ag4", "space_group": "R-3", "property": "orbital make-up of the electronic states", "method": {"name": "r²SCAN, with Löwdin's projections of the states", "program": "our DFT code", "known_error": "In our tests on 61 crystals, our DFT code and VASP agreed within 0.05 eV on a centre and 1 point on a share nine times in ten, but another choice of orbitals often changes a share by 10 to 60% of itself, and typically moves a centre by 0.1 eV, or by 0.3 for an early metal's d and 0.7 for a metal's p."}, "notes": ["Our DFT code projects the states on free atoms' orbitals, made orthogonal by Löwdin's method, and our own script averages over energy, so counts and shares are approximate.", "A shell's centre is the mean energy of the middle 80% of its filled states, over all its element's atoms, and its marks are the means around their 10% and 90% points. Its count includes its share of the bonds, so a formally empty shell has one too.", "Energies are from the Fermi level, and states are counted down to −12 eV. A shell may have gaps between its marks, so its centre is a mean and needn't be a level. Weight in a distant band can pull a mark far out, and the centre too.", "Densities of states are of both spins, and are converged to about 5%, except beside narrow peaks and in dips. Those at the Fermi level are averaged over about 0.1 eV, so beside a steep edge they take in its tail.", "The empty d shell of Ca is projected on for the shares, and not for the counts.", "The d shell of Ca is wide enough to take in part of the neighbours' states, so its weight at the Fermi level can be too high."], "caution": "Some of these results are doubtful; see the notes after them.", "values": {"filled_shells": {"Ag 4d": {"electrons_per_atom": 9.9, "centre_eV": -5.09, "lower_mark_eV": -5.6, "upper_mark_eV": -4.5}}, "states_at_the_fermi_level_per_eV_per_atom": 0.41, "mean_states_per_eV_per_atom_in_ranges_from_the_fermi_level": {"−1.5 to 0 eV": 0.32, "−0.3 to 0 eV": 0.39, "0 to 0.3 eV": 0.51, "0 to 1.5 eV": 0.6}, "shares_at_the_fermi_level_percent": {"Ca 3d": 41, "Ag 4d": 3, "the rest": 56}, "states_at_the_fermi_level_per_eV_per_atom_of_its_element": {"Ca 3d": 0.39, "Ag 4d": 0.023}}, "structure": {"cell": {"a": 14.088, "c": 5.949}, "sites": [["Ca", "18f", 0.0462, 0.2102, 0.2367], ["Ag", "3a", 0, 0, 0], ["Ag", "3b", 0, 0, 0.5], ["Ag", "18f", 0.0571, 0.2811, 0.7276]], "relaxed_in": "r²SCAN", "starting_structure": "a calculated one, made by putting other elements into a structure from the Materials Project or the Crystallography Open Database and relaxing it with the learned potential PET-OMat"}, "ground_state": {"method": "r²SCAN", "program": "our DFT code", "energy_above_hull_meV_per_atom": 32, "magnetic_order": "none"}, "notes_on_the_results": {"notes": ["Within 1.5 eV of the Fermi level the density of states, per eV and atom and averaged over about 0.1 eV, is highest (0.73) at the upper end of that range. Within 1.5 eV of the Fermi level it is lowest (0.21) at −1.40 eV.", "The rest of the states lies in shells that aren't named, such as most elements' outer s, or in no orbital, as between the atoms. At the Fermi level it is so large that the named shells are a poor description. Most metals' empty p shells aren't projected on, so their neighbours' counts and shares take in part of that weight."]}, "run_times": {"this_property": ["Our DFT code, r²SCAN single point with density of states, 2 runs (14 atoms, 7×7×7 k-mesh, 12×12×12 k-mesh for the density of states): 54 to 58 s each on 16 vCPUs (AMD EPYC).", "Of these, the runs added for the analysis of the shells (methods run: r²SCAN) used 15 vCPU-minutes.", "Of these, the runs added for the analysis of the Fermi level (methods run: r²SCAN) used 14 vCPU-minutes.", "A calculation may also rest on runs that weren't added for it."]}}